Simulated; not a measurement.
{"formula": "ZrNb2Tc3", "space_group": "P4/mmm", "property": "plasma frequency and Fermi velocity", "method": {"name": "r²SCAN", "program": "The DFT code and BoltzTraP2 26.3.1", "known_error": "In our tests on 28 metals, its plasma frequencies missed the measured ones by 13% in the median and were mostly too high, most of all in the magnets Fe and FeSn, at 1.7 and 2.6 times the measured."}, "notes": ["BoltzTraP2 interpolated the bands from 484 irreducible k-points. The sums over the Fermi surface are at 300 K, without spin–orbit coupling. The plasma frequency is Drude's, unscreened. All electrons are taken to have one mean free path λ, which isn't calculated. Correlations that make electrons heavier are left out."], "structure": {"cell": {"a": 3.201, "c": 9.666}, "sites": [["Zr", "1a", 0, 0, 0], ["Nb", "2g", 0, 0, 0.3348], ["Tc", "1d", 0.5, 0.5, 0.5], ["Tc", "2h", 0.5, 0.5, 0.1766]], "relaxed_in": "r²SCAN", "starting_structure": "a calculated one from the Open Quantum Materials Database"}, "values": {"plasma_frequency_eV": 5.75, "rms_fermi_velocity_1e5_m_per_s": 7.68, "resistivity_times_mean_free_path_1e-16_ohm_m2": 12.3, "lowest_plasma_frequency_eV": 5.17, "highest_plasma_frequency_eV": 6.02, "resistivity_times_mean_free_path_along_best_axis_1e-16_ohm_m2": 11.6, "resistivity_times_mean_free_path_along_worst_axis_1e-16_ohm_m2": 14.2}, "ground_state": {"method": "r²SCAN", "program": "dft", "energy_above_hull_meV_per_atom": 0, "magnetic_order": "none"}, "notes_on_the_results": {"notes": ["The plasma frequency is 6.02 eV in the ab plane and 5.17 along c, with a root mean square of 5.75. On their own k-mesh, these sums have 0.35 states per eV and atom at the Fermi level.", "The resistivity times λ is 11.6 × 10⁻¹⁶ Ω m² in the ab plane and 14.2 along c, with a harmonic mean of 12.3."]}, "run_times": {"this_property": ["r²SCAN single point with band energies, 4 runs (6 atoms, 432 k-points): from 13 s (bands at 84 k-points) to 24 s (bands at 320 k-points) on 4 vCPUs (Intel Xeon), summing to 78 s.", "r²SCAN single point with band energies (6 atoms, 432 k-points, bands at 484 k-points): 13 s on 16 vCPUs (Intel Xeon).", "BoltzTraP2, band interpolation and Boltzmann transport, 3 runs (6 atoms, 6 bands): from 11 s (84 irreducible k-points) to 11 s (484 irreducible k-points) on 4 vCPUs (AMD EPYC), summing to 33 s.", "Together these used 11 vCPU-minutes."]}}